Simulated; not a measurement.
{"formula": "Ga0.889In0.111Sb", "space_group": "F-43m", "property": "random alloy", "of": {"alloy": "Ga1-xInxSb", "x": 0.111}, "method": {"name": "r²SCAN+rVV10 on a special quasirandom cell of 90 atoms, at 0 K and without the entropy of mixing; the gap is HSE06's without spin–orbit coupling, self-consistent on one k-point, plus what a dense mesh adds in the end members, and with degenerate band edges averaged", "program": "The DFT code, and icet 4.0 for the arrangement", "known_error": "In our tests on 14 alloys of tetrahedral semiconductors, the gap (with spin–orbit coupling, where that was calculated) was on average 0.2 eV narrower than the measured one (mostly at low temperature); outside the nitrides the bowing was on average 0.1 eV off, and usually too small; and six alloys' interaction parameters lay on average 0.03 eV from those fitted to phase diagrams, usually above."}, "notes": ["The gap with spin–orbit coupling is HSE06's, less the 0.22 eV that the coupling takes from the end members' gaps in r²SCAN+rVV10, in proportion.", "The distances are means over each shared site's 4 nearest atoms.", "The formation energy is relative to α-Ga, fcc In and rhombohedral Sb.", "Our list of phases has no other structure of this formula, so none was compared."], "structure": {"cell": {"a": 6.151}, "sites": [[{"Ga": 0.889, "In": 0.111}, "4a", 0, 0, 0], ["Sb", "4c", 0.25, 0.25, 0.25]], "relaxed_in": "r²SCAN+rVV10", "starting_structure": "one between the relaxed GaSb and InSb, both begun in the structure of GaSb, which is a calculated one from the Materials Project"}, "values": {"band_gap_eV": 0.77, "band_gap_with_spin_orbit_eV": 0.55, "gap_type": "direct", "valence_top_at": "Γ", "conduction_bottom_at": "Γ", "gaps_to_the_conduction_edge_at_other_points_eV": {"L": 1.02}, "bowing_at_this_x_eV": 0.52, "end_members_gaps_in_this_structure_eV": {"GaSb": 0.87, "InSb": 0.37}, "mixing_energy_meV_per_atom": 5.7, "interaction_parameter_eV_per_shared_site": 0.116, "formation_energy_eV_per_atom": -0.2, "density_g_per_cm3": 5.61, "volume_Å3_per_atom": 29.09, "volume_above_vegards_law_percent": 0.0, "mean_nearest_neighbour_distances_Å": {"Ga–Sb": 2.65, "In–Sb": 2.79}}, "ground_state": {"method": "r²SCAN+rVV10", "program": "dft", "energy_above_hull_meV_per_atom": 6}, "notes_on_the_results": {"notes": ["The structure is the supercell's average, in GaSb's symmetry, and the atoms lie up to 0.18 Å from its sites. A learned potential took the relaxation's first steps, and DFT finished it."]}, "run_times": {"this_property": ["r²SCAN+rVV10 single point, 9 runs (2 atoms): from 2 s (6×6×6 k-mesh) to 9 s (360 k-points) on 4 vCPUs, summing to 43 s.", "r²SCAN+rVV10 relaxation, 2 runs (2 atoms, 4 steps): 8 s (7×7×7 k-mesh) and 13 s (11×11×11 k-mesh) on 4 vCPUs.", "r²SCAN+rVV10 relaxation (90 atoms, 2×2×2 k-mesh, 4 steps): 20 min on 16 vCPUs (Intel Xeon).", "r²SCAN+rVV10 single point with band energies, 7 runs (2 atoms): from 2 s (7×7×7 k-mesh, bands at 2 k-points) to 14 s (7×7×7 k-mesh, bands at 83 k-points) on 4 vCPUs, summing to 34 s.", "r²SCAN+rVV10 single point with band energies (90 atoms, 1 k-point, bands at 9 k-points): 7.4 min on 16 vCPUs (AMD EPYC).", "r²SCAN+rVV10+SOC single point with band energies, 4 runs (2 atoms): from 7 s (6×6×6 k-mesh, bands at 8 k-points) to 12 s (45 k-points, bands at 4 k-points) on 4 vCPUs, summing to 40 s.", "The learned potential PET-MAD, first guess at the structure, which DFT may not use (2 atoms): 13 s on 4 vCPUs (AMD EPYC).", "The learned potential PET-MAD, relaxations of the shaken end members, with the choice of their supercell (90 atoms): 48 s on 4 vCPUs (AMD EPYC).", "HSE06 single point with band energies, 4 runs (2 atoms, bands at 4 k-points): from 10 s (6×6×6 k-mesh) to 22 s (7×7×7 k-mesh) on 16 vCPUs (AMD EPYC), summing to 58 s.", "icet and the learned potential PET-MAD, search for a special quasirandom structure, and its relaxation to start DFT from (90 atoms): 44 s on 4 vCPUs (AMD EPYC).", "HSE06 single point with unfolded bands (90 atoms, 1 k-point, bands at 3 k-points): 92 min on 32 vCPUs (Intel Xeon).", "Together these used 57 vCPU-hours.", "Of these, the runs added for a random alloy's supercell used 57 vCPU-hours.", "Its runs, timed or not, include those on its pure end members."]}}